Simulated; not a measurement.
{"formula": "Ca2Ir3Al", "space_group": "R-3m", "property": "relaxed structure and formation energy", "method": {"name": "r²SCAN", "program": "dft", "known_error": "On alloys and other crystals with few anions or none in our tests, it missed measured formation enthalpies by 0.05 eV per atom and volumes by 1.5% on average. Its competing phases and elements may have used any of our builds. Put on one zero, their energies agreed within 0.13 meV per atom in nine of ten, but about one magnetic run in fifty ended in another state."}, "notes": ["A learned potential took the relaxation's first steps, and DFT finished it. No distortion of lower symmetry was looked for, except any that an order of spins or orbitals brings, so the crystal may be unstable against one.", "The values with spin–orbit coupling rest on a further run, with no atom moved. All the others leave it out.", "The hull is built from a list of measured and predicted phases of these elements, in the same method. Most of those were relaxed by a learned potential and then loosely by DFT, which in a few left the potential's cell as it was.", "In our tests the cohesive energies of 22 transition metals missed by 0.4 eV per atom on average, and a compound carries its elements' errors in proportion.", "The states at the Fermi level are averaged over about 0.1 eV.", "The formation energy is relative to fcc Ca, fcc Ir and fcc Al."], "caution": "Some of these results are doubtful; see the notes after them.", "values": {"formation_energy_eV_per_atom": -0.643, "energy_above_hull_meV_per_atom": 30, "cohesive_energy_eV_per_atom": 5.5, "band_gap_eV": 0.0, "states_at_fermi_level_per_eV_per_atom": 0.62, "unenhanced_sommerfeld_coefficient_mJ_per_K2_per_mol_of_atoms": 1.45, "density_g_per_cm3": 10.64, "volume_Å3_per_atom": 17.78, "magnetic_order": "none", "formation_energy_with_spin_orbit_eV_per_atom": -0.64, "band_gap_with_spin_orbit_eV": 0.0, "states_at_fermi_level_with_spin_orbit_per_eV_per_atom": 0.83, "dimensions_of_bonding": 3, "is_polar": false, "nearest_neighbours_Å": {"Ir–Al": 2.58, "Ca–Ir": 3.0}, "neighbours": {"Ca": "9 Ir (3 at 3.00 and 6 at 3.14 Å), 4 Ca (1 at 3.04 and 3 at 3.34 Å) and 3 Al at 3.22 Å", "Ir": "2 Al at 2.58 Å, 4 Ir at 2.75 Å and 6 Ca (2 at 3.00 and 4 at 3.14 Å) [icosahedron]", "Al": "6 Ir at 2.58 Å and 6 Ca at 3.22 Å [icosahedron]"}, "lowest_mixture_of_other_formulas": [{"formula": "Ca2Ir2Al", "space_group": "C2/c", "share_of_atoms": 0.556, "formation_energy_eV_per_atom": -0.678, "structure_is_by_analogy": true}, {"formula": "CaIr2", "space_group": "P6_3/mmc", "share_of_atoms": 0.333, "formation_energy_eV_per_atom": -0.545, "structure_is_by_analogy": true}, {"formula": "IrAl", "space_group": "Pm-3m", "share_of_atoms": 0.111, "formation_energy_eV_per_atom": -1.037, "structure_is_from": "the Materials Project"}], "energy_above_that_mixture_meV_per_atom": 30}, "structure": {"cell": {"a": 5.507, "c": 12.188}, "sites": [["Ca", "6c", 0, 0, 0.3754], ["Ir", "9d", 0.5, 0, 0.5], ["Al", "3a", 0, 0, 0]], "relaxed_in": "r²SCAN", "before_relaxation": {"source": "a calculated one from the Alexandria database", "space_group": "R-3m", "cell": {"a": 5.539, "c": 12.321}, "sites": [["Ca", "6c", 0, 0, 0.3756], ["Ir", "9d", 0.5, 0, 0.5], ["Al", "3a", 0, 0, 0]]}}, "notes_on_the_results": {"notes": ["Another structure of this formula, one from OQMD in space group P6_3/mmc, lies 2 meV per atom below the crystal, which counts as a tie, and has nearly the same volume.", "No lower state came from starting with parallel or opposed spins.", "Spin–orbit coupling's change in the states at the Fermi level is so large that it may come from a sharp peak in the density of states, and is then unreliable."]}, "run_times": {"relaxation_and_ground_state": ["The learned potential PET-MAD, first guess at the structure, which DFT may not use (6 atoms): 13 s on 4 vCPUs (AMD EPYC).", "r²SCAN single point, 10 runs: from 7 s (6 atoms, 7×7×7 k-mesh, light settings) to 22 s (6 atoms, 7×7×7 k-mesh, spin-polarised, light settings) on 4 vCPUs (AMD EPYC), summing to 1.9 min.", "r²SCAN single point, 3 runs (12 atoms, spin-polarised, light settings): from 11 s (200 k-points) to 17 s (216 k-points) on 16 vCPUs (AMD EPYC), summing to 40 s.", "r²SCAN relaxation (6 atoms, 7×7×7 k-mesh, 4 steps): 14 s on 4 vCPUs (AMD EPYC).", "r²SCAN relaxation (6 atoms, 1,024 k-points, 4 steps): 9 s on 16 vCPUs (AMD EPYC).", "r²SCAN single point with band energies (6 atoms, 484 k-points, bands at 247 k-points): 20 s on 4 vCPUs (AMD EPYC).", "r²SCAN single point with density of states (6 atoms, 243 k-points, 1,944-point k-mesh for the density of states): 12 s on 4 vCPUs (AMD EPYC).", "r²SCAN+SOC single point with density of states (6 atoms, 243 k-points, 1,944-point k-mesh for the density of states): 14 s on 16 vCPUs (AMD EPYC).", "Together these used 28 vCPU-minutes."]}}